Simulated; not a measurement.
{"molecule": "IF4", "what": "The cross section and rate for the ionisation of iodine tetrafluoride by electrons, with its polarisability, in the gas", "formula": "F4I", "about": "Each species is calculated as one molecule in vacuum, in its lowest form found. Molecules are chosen to fill series, and some have never been made.", "series": ["The ions of MF4, in the gas", "The ions of IFₙ, in the gas"], "method": {"structure": "The lowest form found of the neutral, a doublet, from starts that the learned potential OrbMol-v2 proposed. It was relaxed in ωB97X-D3(BJ), in PySCF.", "cross_section": "The binary-encounter-Bethe (BEB) model of Kim and Rudd (Phys. Rev. A 50, 3954), a formula with no fitted constant, on the binding and kinetic energies of Hartree–Fock orbitals from PySCF 2.15.1. Those are in def2-TZVP. The level with the largest share (92%) of the orbital that ωB97X-D3(BJ)'s ion lacks is moved to ωB97M-V's vertical ionisation energy, as is any that lies above that, and the others keep Hartree–Fock's energies, which are often too deep. The rates depend strongly on those levels, so they're rougher than the peak. It's the total over all the ions that a collision gives, but leaves out excitation followed by autoionisation. Orbitals of like energies are listed together. Atoms beyond Ne have that basis uncontracted, and SBKJC core potentials, after Huo and Kim (Chem. Phys. Lett. 319, 576). Ionisation from those cores is left out.", "on_G₀W₀'s_levels": "The same sum, on ωB97X-D3(BJ)'s orbitals in that basis, with their binding energies from PySCF's G₀W₀ (density-fitted, by analytic continuation), and with no level moved. Each estimates a band of the photoelectron spectrum, without spin–orbit coupling, though beyond about 20 eV a real band often breaks up into satellites. Levels that DFT puts deeper than 40 eV only keep DFT's energies, and are marked so. A level's make-up is Löwdin's, in the free atoms' orbitals. Each spin has levels of its own, which only roughly stand for the ion's multiplets.", "dipole_and_polarisability": "ωB97M-V without its VV10 term, in PySCF, with all electrons in x2c-TZVPPall and diffuse functions. The polarisability is the electronic part alone, from the dipole in small static fields."}, "checks_against_measurements": ["On 13 measured peak cross sections of main-group molecules (etchants, CO2 and halides of Si, Ga, Ge and Sn), BEB on Hartree–Fock's levels is off by a mean of 1.54 Å² (20.6%), and it misses the limits that were set beforehand (20% in values, 50% in their differences, and 85% of those with the right sign). Its mean signed error is -9.8%, and its largest is 3.71 Å². Its differences between related molecules are 38% off, and 10 of the 11 that are clearly not zero have the right sign. On those 13, BEB on G₀W₀'s levels is off by 22.7%, and misses the limits too. On 7 more (alcohols, oxides of nitrogen and C2H2), which are too few to judge, the two are off by 12.5% and 20.6%, or 16.1% and 19.5% with a rough value for SiMe4.", "The rates, and the cross sections away from the peak, aren't checked.", "On 240 measured photoelectron bands up to 20 eV, of 50 small closed-shell molecules with no metal (matched in order), G₀W₀ is off by a mean of 0.24 eV (1.6%) and at most 1.0 eV, which passes the limit of 3% that was set beforehand. On 58 measured first bands of closed shells, many with heavy atoms, G₀W₀ is off by a mean of 0.15 eV (1.3%) and at most 0.5 eV, which passes the limit of 3% that was set beforehand. Radicals' aren't checked.", "On 16 measured polarisabilities (of hydrides, halides, three metallocenes and OsO4), ωB97M-V is off by a mean of 0.31 Å³ (3.6%), which passes the limit of 6% that was set beforehand, as do its trends. It had no case like this one, so this counts as unchecked."], "vertical_ionisation_energy_eV": {"ωB97M-V": 11.5, "PBE0-D3(BJ)": 11.46, "r²SCAN-D4": 11.18, "B2GP-PLYP-D3(BJ)": 11.4, "CCSD(T)": 11.3}, "Hartree–Fock_orbitals_[binding_eV,kinetic_eV,electrons]": [[13.4, 53.9, 1, "moved to the ionisation energy"], [13.9, 58.7, 1], [14.7, 67.1, 1], [16.8, 81.3, 1], [17.7, 86.3, 4], [18.4, 84.1, 6], [19.0, 84.3, 3], [19.4, 67.3, 1], [19.4, 77.0, 2], [20.5, 59.6, 1], [20.9, 65.3, 2], [21.8, 69.1, 2], [27.4, 40.8, 1], [28.9, 40.6, 1], [43.3, 104.6, 4], [44.1, 92.9, 1], [44.3, 100.3, 3], [716.4, 1013.5, 8]], "BEB_cross_section_Å²": {"12 eV": 0.0166, "15 eV": 0.148, "20 eV": 0.72, "30 eV": 2.89, "50 eV": 5.45, "70 eV": 6.58, "100 eV": 7.13, "200 eV": 6.58, "500 eV": 4.36, "1000 eV": 2.78}, "its_peak": {"eV": 114, "Å²": 7.17}, "BEB_rate_coefficient_for_Maxwellian_electrons_m³_per_s": {"kT = 2 eV": {"value": 2.4e-17, "with_the_methods'_highest_and_lowest_ionisation_energies": [2.4e-17, 2.8e-17]}, "kT = 3 eV": {"value": 3.2e-16, "with_the_methods'_highest_and_lowest_ionisation_energies": [3.2e-16, 3.4e-16]}, "kT = 5 eV": {"value": 3.4e-15, "with_the_methods'_highest_and_lowest_ionisation_energies": [3.4e-15, 3.5e-15]}, "kT = 10 eV": {"value": 2.8e-14, "with_the_methods'_highest_and_lowest_ionisation_energies": [2.8e-14, 2.8e-14]}}, "on_G₀W₀'s_levels": {"G₀W₀_levels_[binding_eV,kinetic_eV,electrons,make-up]": [[11.6, 63.5, 1, "47% F 2p, 44% I 5p"], [13.1, 72.3, 1, "66% F 2p"], [13.4, 74.7, 1, "69% F 2p"], [15.0, 90.2, 3, "100% F 2p"], [15.3, 84.9, 2, "99% F 2p"], [15.7, 85.2, 6, "99% F 2p"], [16.1, 84.5, 3, "99% F 2p"], [16.6, 76.1, 2, "98% F 2p"], [17.1, 56.2, 1, "67% F 2p, 32% I 5p"], [17.8, 50.2, 1, "57% F 2p, 41% I 5p"], [18.9, 66.5, 4, "72% F 2p, 20% I 5p"], [24.8, 44.7, 1, "57% I 5s, 23% F 2p"], [25.5, 44.6, 1, "59% I 5s, 21% F 2p"], [36.7, 105.5, 4, "94% F 2s"], [37.3, 102.8, 2, "88% F 2s"], [37.9, 88.2, 2, "80% F 2s"], [674.5, 1012.9, 8, "100% F 1s", "DFT's"]], "BEB_cross_section_Å²": {"12 eV": 0.0103, "15 eV": 0.174, "20 eV": 1.46, "30 eV": 4.17, "50 eV": 7.08, "70 eV": 8.28, "100 eV": 8.77, "200 eV": 7.91, "500 eV": 5.16, "1000 eV": 3.26}, "its_peak": {"eV": 106, "Å²": 8.78}, "BEB_rate_coefficient_for_Maxwellian_electrons_m³_per_s": {"kT = 2 eV": 3.7e-17, "kT = 3 eV": 5.2e-16, "kT = 5 eV": 5.3e-15, "kT = 10 eV": 4e-14}, "agreement": "Its first level, at 11.64 eV, is 1% above ωB97M-V's vertical ionisation energy without its spin–orbit shift. Its peak is 23% above that on Hartree–Fock's levels, and its rate at kT = 3 eV is 65% above theirs."}, "in_ωB97M-V": {"dipole_moment_D": 1.39, "mean_polarisability_Å³": 6.39}, "atoms_in_ωB97X-D3(BJ)_Å": "I 0.000 0.000 0.000; F -0.870 -1.513 0.794; F -0.898 -0.406 -1.644; F 1.265 -0.029 1.441; F 1.231 1.080 -0.997", "run_times": ["ωB97X-D3(BJ) relaxations of a neutral species, with its vibrations, and its single points in four functionals and with spin–orbit coupling, and its ions at that structure, its Hartree–Fock orbitals and its dipole in small fields, in PySCF (5 atoms): 315 s on 4 vCPUs (AMD EPYC).", "ωB97X-D3(BJ) single points of a neutral and its cation, with the neutral's Hartree–Fock orbitals and G0W0 levels, in PySCF (5 atoms): 59 s on 4 vCPUs (AMD EPYC)."]}